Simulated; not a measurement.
{"formula": "La2Al2Sn", "space_group": "Cmcm", "property": "magnetic ground state among collinear orders", "method": {"name": "r²SCAN", "program": "dft", "known_error": "On metals with no moment on V to Ni or in an f shell in our tests, it told rightly whether a magnet has a net moment or is an antiferromagnet in 4 of 7, gave moments to 7 of 18 that have no magnetic order, and made weak magnets' moments several times too large. Its competing phases and elements may have used any of our builds. Put on one zero, their energies agreed within 0.13 meV per atom in nine of ten, but about one magnetic run in fifty ended in another state."}, "notes": ["The moments are spins alone, and a site's is that within a sphere whose radius is about 0.4 of its atom's shortest bond.", "A label such as La2 counts that element's sites, in the structure's order.", "The values with spin–orbit coupling rest on a further run, with no atom moved and the spins started along c. All the others leave it out.", "r²SCAN can give a metal moments that are too large, or that the real one lacks, and can choose the wrong order."], "caution": "Some of these results are doubtful; see the notes after them.", "structure": {"cell": {"a": 4.445, "b": 27.648, "c": 4.58}, "sites": [["La", "4c", 0, 0.07, 0.25], ["La", "4c", 0, 0.7037, 0.25], ["Al", "4c", 0, 0.3859, 0.25], ["Al", "4c", 0, 0.4778, 0.25], ["Sn", "4c", 0, 0.8283, 0.25]], "relaxed_in": "r²SCAN", "starting_structure": "a calculated one, made by putting other elements into a structure from the Materials Project or the Crystallography Open Database and relaxing it with the learned potential PET-OMat"}, "values": {"magnetic_order": "antiferromagnetic", "kind_of_order_is_decided_in_this_method": false, "net_moment_μB_per_formula_unit": 0.0, "site_moments_μB": {"La2": [0.19, -0.19]}, "with_spin_orbit": {"sizes_of_spin_moments_μB": {"La": {"from": 0.0, "to": 0.18}}}, "without_it_on_the_same_k_points": {"sizes_of_spin_moments_μB": {"La": {"from": 0.01, "to": 0.18}}}, "list_of_orders": [{"order": "the ground state's order (spins opposed in all of the La2–La2 pairs at 11.50 Å)", "energy_meV_per_magnetic_atom": -1.0}, {"order": "parallel spins", "energy_meV_per_magnetic_atom": 0}, {"order": "spins opposed in all of the La2–La2 pairs at 11.50 Å (0.2 μB on only half of the La)", "energy_meV_per_magnetic_atom": 9.9}, {"order": "no moments", "energy_meV_per_magnetic_atom": 59}]}, "ground_state": {"method": "r²SCAN", "program": "dft", "energy_above_hull_meV_per_atom": 3}, "notes_on_the_results": {"notes": ["By their coarse meshes of k-points, the list's energies can be several meV off.", "The magnetic order is undecided, since the lowest states are too close to rank with confidence. One of them has a net moment of 0.5 μB per formula unit, and the values are for another. Spins are parallel out to 10.18 Å, and opposed in all of the La2–La2 pairs at 11.50 Å and in none at 11.63 Å. The spins form (010) layers 2.6 to 11.3 Å apart, two up and two down.", "This is the lowest state found from ten collinear starts. The list's distances and energies, per magnetic atom, are from rougher runs with fewer k-points, on the structure relaxed from parallel spins. With the full k-points, and relaxed only where that promised a gain, this state lies 0.7 meV per magnetic atom below parallel spins. Relaxing this order promised next to no gain, so its structure is the one to which the parallel start relaxed. The atoms that count as magnetic here are half of the La."]}}